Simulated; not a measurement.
{"fragment": "Ru(hfac)2(CO)2", "formula": "RuC12H2O6F12", "covered_by": "B*, 38 in the cell, or 23.9 a nm²", "abbreviations": {"hfac": "hexafluoroacetylacetonate, C5HO2F6"}, "face": "Ru(0001)", "about": "Part of a network of reactions for the thermal atomic layer deposition of Ru on itself. The slab was cut from the crystal at rev-vdW-DF2's lattice (a = 2.711, c = 4.276 Å), and is 6.4 Å thick, with its lowest 50% of atoms held. In rev-vdW-DF2's tests of this slab with Cl, CO and an adatom, a finer k-mesh than the energies' moved an energy of adsorption by up to 0.01 eV (0.5%), a wider cell (where the site was the same) by 0.01 eV (0.6%), and more held layers by 0.07 eV (3.3%), where the percentages are of those energies' mean size.", "method": "Plane-wave PAW DFT in our DFT code. rev-vdW-DF2 made the structures and vibrations, from starts that learned potentials proposed, and r²SCAN+rVV10, optB88-vdW and RPBE are single points on those structures. optB88-vdW is close kin to rev-vdW-DF2, so their agreement shows little. RPBE has no dispersion, so it binds large fragments too weakly, to the slab and to each other. A star marks what is adsorbed. Energies are electronic, with no zero-point energy unless they say so. PET-MAD ran with D3 dispersion. The slab is Ru100, with its lowest 50 atoms held, in a cell of 1.59 nm² by 30 Å, with a dipole correction. Its k-mesh is 2×2 shifted for structures and 3×3 shifted for energies, which are extrapolated from a Gaussian smearing of 0.2 eV. Each energy had a search for lower electronic states. rev-vdW-DF2's also tested for a magnet, and the other methods have spin only where it found one. In a bond or a structure the slab's atoms are marked (s) and the layer's (l), and z is from the slab's highest atom under the layer alone. Atoms count as bonded within 1.22 times the sum of their covalent radii plus 0.1 Å, and hollows of different stacking aren't told apart. Wavenumbers are with the slab held still, so by the reduced mass the stretch of a bond to one of its atoms is too low, by up to about half where that atom is much the lighter. The layer is held still too, so the stretch of a heavy atom's bond to one of its light atoms can be several times too low. The layer serves as the surface. Its atoms stay near their places in the lowest arrangement found in which all touch the slab, and none of the slab's moves by over about 1.8 Å. Each energy is taken against that layer alone. Whatever the equation names is added to the whole layer. Whether such a layer would form, or last at a process's temperature, isn't tested here.", "the_layer_alone_in_rev-vdW-DF2": {"copies_by_their_bonds": {"B to 2 Ru": 17, "B to 3 Ru": 17, "B to 1 Ru": 4}, "contacts_of_bonding_length_between_copies": {"B–B": 65}}, "known_errors": ["Against 9 binding energies of H, O and small molecules on Ru, Rh and Ir, derived from measurements, the mean absolute error was 0.33 eV (29% of the mean size) in rev-vdW-DF2, 0.49 (43%) in r²SCAN+rVV10, 0.33 (29%) in optB88-vdW and 0.29 (25%) in RPBE. In rev-vdW-DF2, all of them were too strong. RPBE's error is mostly that of NH₃ and two alkanes, which it binds too weakly or not at all. In rev-vdW-DF2, 7 differences between them of over 0.2 eV (0.61 on average) were 25% off, and 100% had the right sign. So rev-vdW-DF2 missed our pass mark (0.2 eV and 25%, with differences under 50% off and 85% right in sign). Trends between faces are barely tested. No measured case had a halogen, a precursor or a large ligand, or was on Mo or a compound.", "In all 26 whole reactions that were checked against tabulated enthalpies (of metal halides, carbonyls and RuO₄), all four methods put the way from the gaseous precursor to the film too far uphill, by a mean 1.6 to 1.9 eV a molecule (47% to 57% of the mean size). Their spread doesn't show this error, and how it's shared among the steps is unknown.", "That check is of clean faces. Among spectators only two values were checked, water's binding among O on Ru and CO's barrier to burning among O on Rh (with 0.44 of a layer, against the measured 0.5), and the mean absolute error was 0.18 eV (20% of the mean size) in rev-vdW-DF2, 0.33 (37%) in r²SCAN+rVV10, 0.18 (21%) in optB88-vdW and 0.27 (30%) in RPBE. These are too few for a pass.", "A lower arrangement may exist. A fragment that is no step's reactant has seldom had such a start.", "Of 161 random states and tops on covered faces, a search twice as long from another seed found one lower by over 0.1 eV for 29 (18%), by 1.12 eV at most, and only a higher one for 25. It found one for 1 of the 2 that had none.", "In 14 random cases with no spin in the narrower cells, VASP's r²SCAN+rVV10 gave the saddles' heights over their two ends within 0.008 eV of this program's on average (1.0% of their mean size), and 0.04 eV at worst."], "search": "The learned potential PET-MAD relaxed 112 starts, and then 96 changes to the lowest. The starts brought the free molecule down onto the layer, so a lower form may lie behind a barrier. Another learned potential relaxed the lowest again, with more starts. DFT relaxed 4 of the proposed structures.", "reaction": "Ru(hfac)2(CO)2(g) → Ru(hfac)2(CO)2*", "its_energy_eV": {"covered": {"rev-vdW-DF2": -1.19, "r²SCAN+rVV10": -1.36, "optB88-vdW": -1.37, "RPBE": 0.59, "range": "1.96 eV, 174% of their mean size (0.18 eV without RPBE)", "signs": "differ, but only by RPBE's"}, "clean": {"rev-vdW-DF2": -3.35, "r²SCAN+rVV10": -4.46, "optB88-vdW": -3.48, "RPBE": 1.03}}, "rise_from_the_clean_face_eV": {"rev-vdW-DF2": 2.15, "r²SCAN+rVV10": 3.1, "optB88-vdW": 2.11, "RPBE": -0.44, "range": "3.54 eV, 182% of their mean size (0.99 eV without RPBE)", "signs": "differ, but only by RPBE's"}, "in_rev-vdW-DF2": {"bonded": "C to 1 B; O to 1 B", "bonded_on_the_clean_face": "O to 1 Ru (×3); C to 1 Ru (×5)", "bonds_to_the_slab_Å": {"C2–B(l)": [1.6], "O3–B(l)": [1.44]}, "own_bonds_Å": {"Ru1–C2": 1.91, "C2–O3": 1.33, "Ru1–C4": 1.86, "C4–O5": 1.15, "Ru1–O6": 2.04, "O6–C7": 1.27, "C7–C8": 1.4, "C8–C10": 1.4, "Ru1–O11": 2.14, "C10–O11": 1.26, "C10–C12": 1.54, "C12–F13": 1.35, "C12–F14": 1.35, "C12–F15": 1.35, "C7–C16": 1.54, "C16–F17": 1.35, "C16–F18": 1.35, "C16–F19": 1.35, "Ru1–O20": 2.05, "O20–C21": 1.27, "C21–C22": 1.4, "C22–C24": 1.4, "Ru1–O25": 2.1, "C24–O25": 1.27, "C24–C26": 1.54, "C26–F27": 1.35, "C26–F28": 1.35, "C26–F29": 1.35, "C21–C30": 1.54, "C30–F31": 1.35, "C30–F32": 1.34, "C30–F33": 1.37}, "bader_charge_e": -1.4, "bader_charges_e": {"Ru1": 1.32, "C2": 0.02, "O3": -1.27, "C4": 0.97, "O5": -1.1, "O6": -1.05, "C7": 0.8, "C8": -0.02, "C10": 0.83, "O11": -1.09, "C12": 1.76, "F13": -0.62, "F14": -0.62, "F15": -0.63, "C16": 1.76, "F17": -0.62, "F18": -0.63, "F19": -0.62, "O20": -1.06, "C21": 0.81, "C22": -0.01, "C24": 0.82, "O25": -1.09, "C26": 1.75, "F27": -0.61, "F28": -0.63, "F29": -0.63, "C30": 1.76, "F31": -0.61, "F32": -0.63, "F33": -0.64}, "work_function_eV": {"the_layer_alone": 5.3, "with_it": 5.92}, "structure_Å": "Ru1 0.00 0.00 5.11; C2 0.36 -0.58 3.32; O3 1.18 -1.60 3.11; C4 1.83 -0.05 5.46; O5 2.96 -0.11 5.66; O6 -0.22 -1.98 5.54; C7 -0.75 -2.42 6.62; C8 -1.16 -1.72 7.76; H9 -1.57 -2.30 8.58; C10 -1.08 -0.33 7.90; O11 -0.66 0.53 7.08; C12 -1.61 0.31 9.21; F13 -0.64 1.04 9.79; F14 -2.65 1.13 8.93; F15 -2.03 -0.61 10.11; C16 -0.92 -3.95 6.57; F17 0.27 -4.55 6.38; F18 -1.47 -4.45 7.69; F19 -1.72 -4.29 5.53; O20 -0.01 2.03 4.78; C21 -1.08 2.71 4.80; C22 -2.42 2.28 4.83; H23 -3.19 3.04 4.85; C24 -2.81 0.94 4.83; O25 -2.08 -0.10 4.82; C26 -4.31 0.60 4.90; F27 -4.58 0.02 6.09; F28 -4.66 -0.28 3.93; F29 -5.11 1.68 4.78; C30 -0.86 4.23 4.85; F31 -1.31 4.74 6.02; F32 0.43 4.57 4.71; F33 -1.56 4.85 3.85; B(l) -0.45 -0.05 2.04; B(l) 1.11 -2.39 1.90"}, "run_times": ["a search for a fragment's layers with the learned potential PET-MAD (138 atoms): 4,874 s on 16 vCPUs (Intel Xeon).", "anneals by molecular dynamics, and relaxations with a learned potential, and not DFT (138 atoms): 39 s on one shared H100.", "relaxations with a learned potential, and not DFT, 2 runs (138 to 171 atoms): 2 to 59 s each on one shared H100.", "rev-vdW-DF2 relaxation of a slab in our DFT code, 9 runs (138 to 171 atoms): 167 to 4,329 s each on 16 vCPUs (AMD EPYC, Intel Xeon).", "rev-vdW-DF2 single point on a slab in our DFT code, with a search for lower electronic states, 2 runs (138 atoms): 164 to 929 s each on 16 vCPUs (AMD EPYC, Intel Xeon).", "a search for a fragment's poses with the learned potential PET-MAD (171 atoms): 2,266 s on 16 vCPUs (Intel Xeon).", "a run of our DFT code that needed more memory, 2 runs (138 to 171 atoms): 376 to 743 s each on 16 vCPUs (AMD EPYC, Intel Xeon).", "rev-vdW-DF2 single point on a slab in our DFT code, with a search for lower electronic states, 2 runs (138 to 171 atoms): 705 to 1,004 s each on 32 vCPUs (Intel Xeon).", "r²SCAN+rVV10 single point on a slab in our DFT code, with a search for lower electronic states, 2 runs (138 to 171 atoms): 662 to 970 s each on 16 vCPUs (AMD EPYC, Intel Xeon).", "optB88-vdW single point on a slab in our DFT code, with a search for lower electronic states, 2 runs (138 to 171 atoms): 218 to 234 s each on 16 vCPUs (AMD EPYC, Intel Xeon).", "RPBE single point on a slab in our DFT code, with a search for lower electronic states, 2 runs (138 to 171 atoms): 103 to 187 s each on 16 vCPUs (AMD EPYC).", "rev-vdW-DF2 force constants of an adsorbate by finite differences in our DFT code, 6 runs (171 atoms): 2,167 to 3,394 s each on 16 vCPUs (Intel Xeon)."]}